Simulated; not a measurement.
{"formula": "Rb3U3Ge2O13", "space_group": "P-62c", "property": "magnetic ordering temperature, exchange couplings and magnons", "method": {"name": "r²SCAN+U (U = 1 eV on uranium) fit to collinear orders' energies, with a classical Monte Carlo", "program": "The DFT code and UppASD 6.0.2", "known_error": "Our tests had too few crystals with such spins to give its error."}, "notes": ["These values belong to the calculated collinear order, which may well not be the real one, and another order would have others.", "The couplings are from the energies of collinear orders, with the relaxed crystal held. 12 runs were made, in cells of up to 84 atoms. The k-meshes have 8 to 27 points.", "The Curie–Weiss temperature is much rougher than an ordering temperature, and can have the wrong sign where couplings compete.", "With the same couplings, quantum spins S would have mean-field and Curie–Weiss temperatures (S + 1)/S times as large as these classical ones.", "With a U the couplings and magnons may still be too strong. Classical spins order too low, which can hide that in the temperature.", "The remaining notes are on the crystal's structure and ground state.", "The ground state's moments on uranium are the spins alone, without the orbital moments that spin–orbit coupling brings. The real moments on uranium, and their order, may be quite different, or they may vanish.", "In our tests on UO₂, CeO₂ and CeF₃, the gap in r²SCAN+U was about 1 to 3 eV too narrow (against the measured gaps in Chen and Kaltsoyannis, J. Phys. Chem. C 126, 11426, 2022; Lukens et al., Chemical Science, 2023; and Itoh et al., Journal of Luminescence, 2009).", "With spin–orbit coupling a gap in r²SCAN+U is usually too narrow, so it needn't be nearer the real one than the gap without.", "r²SCAN+U can choose the wrong magnetic order, or give one to a crystal that really has none."], "caution": "Some of these results are doubtful; see the notes after them.", "structure": {"cell": {"a": 9.844, "c": 8.46}, "sites": [["Rb", "6h", 0.4159, 0.028, 0.25], ["U", "6g", 0.7615, 0, 0], ["Ge", "4f", "1/3", "2/3", 0.043], ["O", "2c", "1/3", "2/3", 0.25], ["O", "6g", 0.1852, 0, 0], ["O", "6h", 0.0127, 0.7596, 0.25], ["O", "12i", 0.1776, 0.6875, 0.5222]], "relaxed_in": "r²SCAN+U (U = 1 eV on uranium)", "starting_structure": "a measured one from the Crystallography Open Database"}, "values": {"neel_temperature_K": null}, "ground_state": {"method": "r²SCAN+U", "program": "dft", "energy_above_hull_meV_per_atom": 0, "magnetic_order": "antiferromagnetic"}, "notes_on_the_results": {"notes": ["Because of the f moments of U, none of the figures below is given as a value.", "They are fitted to E = −Σ J e·e over pairs of unit vectors, so a positive J favours parallel spins. There are 6 couplings, out to 7.9 Å, which take in those of longer bonds. Of the couplings, 3 are too small to tell from none, and taken as none. The fit misses the energies by 0.02 meV per spin, where those energies span 8.6 meV per spin. The spins are U 1.0 μB, by the orders' net moments. Spin–orbit coupling is left out, and the functional describes the f moments of U badly, so what follows may be far from the truth.", "The chief couplings in meV, each with the first atom's number of such neighbours and how their spins lie: U–U −1.20 (2 at 4.07 Å, 67% opposed), −3.37 (2 at 4.23 Å, opposed), −0.08 (4 at 6.64 Å, 67% opposed).", "All of one atom's couplings add up to: U +7.65 meV. In such a sum each counts as positive where it favours this order. In the model, parallel spins lie 8.6 meV per spin above this order, with the structure held.", "Cooled in UppASD, the model ends in a spiral or canted state, 0.23 meV per spin below this order. That gain is 5.6% of the cooled state's energy. In that state the U–U pairs at 4.07 Å that are parallel in this order have a mean cosine of −0.50, and the U–U pairs at 4.07 Å that are opposed in this order have a mean cosine of −0.50.", "In a classical Monte Carlo (UppASD) the cooled state orders at 7.9 K, against 31 K in mean field. That state isn't the collinear order that was calculated. The Curie–Weiss temperature is −37 K for these classical spins.", "The remaining notes are on the crystal's structure and ground state.", "The ground state's band edges weren't searched for again with spin–orbit coupling, so its gap with that may be too wide."]}, "run_times": {"this_property": ["r²SCAN+U single point, 12 runs (spin-polarised): from 84 s (42 atoms, 3×3×3 k-mesh) to 9.1 min (84 atoms, 16 k-points) on 16 vCPUs (AMD EPYC), summing to 55 min.", "UppASD, classical Heisenberg Monte Carlo temperature scan with the model's ground state (6 spins and 24 couplings per cell, supercells of some thousands of spins): 35 s on 16 vCPUs (AMD EPYC).", "Together these used 15 vCPU-hours."]}}